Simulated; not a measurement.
{"formula": "BaAu10Bi", "space_group": "Pmmm", "property": "Bader charges", "method": {"name": "r²SCAN, with Bader's analysis of the density", "program": "our DFT code", "known_error": "In our tests on over 100 crystals, our DFT code's and VASP's mean charges of an element differed by 0.01 e in the median, and by about 0.3 e at most, in perchlorates, where our DFT code's match a calculation with all the electrons."}, "notes": ["Sites are numbered by element in the order of the structure's list, and are given only where an element's atoms differ by 0.05 e or more.", "A Bader charge is not an oxidation state: in a salt it's usually smaller, and in an alloy it also counts how the atoms share the space.", "Our own script averages the atoms' charges, and gives any maximum of the density on a bond between two like atoms of a non-metal or metalloid to those atoms.", "Electrons between the atoms, as in an electride, count as an atom's unless the density has a maximum there.", "The values leave out spin–orbit coupling."], "values": {"mean_charges_e": {"Ba": 1.42, "Au": -0.2, "Bi": 0.6}, "charges_of_unlike_sites_e": {"Au1": -0.12, "Au2": -0.25, "Au3": -0.2, "Au4": -0.25, "Au5": -0.19}, "mean_basin_volumes_Å3": {"Ba": 24.7, "Au": 20.5, "Bi": 27.6}}, "structure": {"cell": {"a": 4.586, "b": 5.698, "c": 9.861}, "sites": [["Ba", "1a", 0, 0, 0], ["Au", "1d", 0.5, 0, 0.5], ["Au", "1f", 0.5, 0.5, 0], ["Au", "2q", 0, 0, 0.3426], ["Au", "2r", 0, 0.5, 0.1829], ["Au", "4v", 0.5, 0.2469, 0.2481], ["Bi", "1g", 0, 0.5, 0.5]], "relaxed_in": "r²SCAN", "starting_structure": "a calculated one from the Alexandria database"}, "ground_state": {"method": "r²SCAN", "program": "our DFT code", "energy_above_hull_meV_per_atom": 28, "magnetic_order": "none"}, "notes_on_the_results": {"notes": ["The remaining notes are on the crystal's structure and ground state.", "Spin–orbit coupling takes the ground state's density of states at the Fermi level from 0.32 to 0.42 per eV per atom."]}, "run_times": {"this_property": ["Our DFT code, r²SCAN single point with Bader charges (12 atoms, 336 k-points): 55 s on 4 vCPUs (AMD EPYC)."]}}